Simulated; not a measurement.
{"fragment": "CH2C", "formula": "C2H2", "face": "NiSi(111)", "about": "Part of a network of reactions for the thermal atomic layer deposition of NiSi on itself. The slab was cut from the crystal at rev-vdW-DF2's lattice (a = 5.156, b = 3.364, c = 5.600 Å), and is 8.2 Å thick, with its lowest 57% of atoms held and Ni and Si outermost. In rev-vdW-DF2 it had the lowest surface energy, by only 1 to 3%, of 39 endings of 9 low-index faces that aren't polar, each in its smallest cell, at chemical potentials midway between those of the film's equilibria with its two neighbouring solids. In rev-vdW-DF2's tests of this slab with Cl, CO and an adatom, a finer k-mesh than the energies' moved an energy of adsorption by up to 0.01 eV (0.8%), a wider cell (where the site was the same) by 0.009 eV (0.7%), and more held layers by 0.03 eV (2.3%), where the percentages are of those energies' mean size.", "method": "Plane-wave PAW DFT. rev-vdW-DF2 made the structures and vibrations, from starts that learned potentials proposed, and r²SCAN+rVV10, optB88-vdW and RPBE are single points on those structures. optB88-vdW is close kin to rev-vdW-DF2, so their agreement shows little, and RPBE has no dispersion, so it binds large fragments too weakly. A star marks what is adsorbed. Each fragment is alone in its cell on a clean face, where a film that grows is crowded and rough. Energies are electronic, with no zero-point energy unless they say so. The slab is Ni42Si48, with its lowest 51 atoms held, in a cell of 1.16 nm² by 22.5 Å, with a dipole correction. Its k-mesh is 2×2 shifted for structures and 3×3 shifted for energies, which are extrapolated from a Gaussian smearing of 0.2 eV. Each energy had a search for lower electronic states. rev-vdW-DF2's also tested for a magnet, and the other methods have spin only where it found one. Free molecules and solids were relaxed in rev-vdW-DF2 too, in cells and meshes of their own, and each method has one cutoff for them and the slab. Atoms count as bonded within 1.22 times the sum of their covalent radii plus 0.1 Å, and hollows of different stacking aren't told apart. Wavenumbers are with the slab held still, so by the reduced mass the stretch of a bond to one of its atoms is too low, by up to about half where that atom is much the lighter.", "search": "The learned potential PET-MAD relaxed 40 starts, which were made by docking it at random sites. It then tried 16 changes to the lowest. Another learned potential relaxed 96 more starts. DFT relaxed 2 of the proposed structures.", "known_errors": ["Against 9 binding energies of H, O and small molecules on Ru, Rh and Ir, derived from measurements, the mean absolute error was 0.33 eV (29% of the mean size) in rev-vdW-DF2, 0.49 (43%) in r²SCAN+rVV10, 0.33 (29%) in optB88-vdW and 0.29 (25%) in RPBE. In rev-vdW-DF2, all of them were too strong. RPBE's error is mostly that of NH₃ and two alkanes, which it binds too weakly or not at all. In rev-vdW-DF2, 7 differences between them of over 0.2 eV (0.61 on average) were 25% off, and 100% had the right sign. So rev-vdW-DF2 missed our pass mark (0.2 eV and 25%, with differences under 50% off and 85% right in sign). Trends between faces are barely tested. No measured case had a halogen, a precursor or a large ligand, or was on Mo or a compound.", "A random 75 early fragments were searched again, about three times as hard and from another seed. In rev-vdW-DF2 that found a state over 0.1 eV lower (3% of a mean formation energy) in 6 of them, by at most 0.8 eV. The larger ones among them had had about 50 to 65 starts on PET-MAD, where later ones have 112."], "formation_energy_eV": {"reaction": "2 CH4(g) → CH2C* + 3 H2(g)", "rev-vdW-DF2": 1.88, "r²SCAN+rVV10": 1.94, "optB88-vdW": 1.9, "RPBE": 2.58, "range": "0.70 eV, 34% of their mean size (0.06 eV without RPBE)", "signs": "agree"}, "in_rev-vdW-DF2": {"bonded": "C to 1 Ni and 2 Si; C to 1 Si", "bonds_to_the_slab_Å": {"C1–Si(s)": [1.86, 1.87], "C1–Ni(s)": [2.14], "C2–Si(s)": [1.94]}, "own_bonds_Å": {"C1–C2": 1.52, "C2–H3": 1.1, "C2–H4": 1.1}, "bader_charge_e": -2.04, "bader_charges_e": {"C1": -1.52, "C2": -0.58, "H3": 0.03, "H4": 0.04}, "work_function_eV": {"clean": 4.92, "with_it": 4.73}, "d_band_centre_of_the_bonded_atoms_when_clean_eV": -2.19, "largest_move_of_a_slab_atom_Å": 0.35, "poses_and_their_eV_above_it_on_the_structures_mesh": [["C to 1 Ni and 2 Si; C to 1 Si", 0.0], ["C to 1 Ni and 2 Si; C to 1 Si", 0.13]], "structure_Å": "C1 0.00 0.00 0.43; C2 0.31 -1.11 1.42; H3 -0.59 -1.60 1.81; H4 0.96 -0.80 2.26; Ni(s) 0.46 -0.68 -1.55; Si(s) -1.62 0.21 -0.45; Si(s) 1.46 0.98 -0.23; Si(s) 1.23 -2.17 0.08"}, "run_times": ["a search for a fragment's poses with the learned potential PET-MAD (94 atoms): 210 s on 16 vCPUs (AMD EPYC).", "relaxations with a learned potential, and not DFT (94 atoms): 6 s on one shared H100.", "rev-vdW-DF2 relaxation of a slab, 3 runs (90 to 94 atoms): 40 to 99 s each on 16 vCPUs (AMD EPYC).", "rev-vdW-DF2 single point on a slab, with a search for lower electronic states, 3 runs (90 to 94 atoms): 17 to 328 s each on 16 vCPUs (AMD EPYC).", "r²SCAN+rVV10 single point on a slab, with a search for lower electronic states, 2 runs (90 to 94 atoms): 106 to 203 s each on 16 vCPUs (AMD EPYC).", "optB88-vdW single point on a slab, with a search for lower electronic states, 2 runs (90 to 94 atoms): 37 to 67 s each on 16 vCPUs (AMD EPYC).", "RPBE single point on a slab, with a search for lower electronic states, 2 runs (90 to 94 atoms): 27 to 47 s each on 16 vCPUs (AMD EPYC, Intel Xeon).", "rev-vdW-DF2 force constants of an adsorbate by finite differences in the DFT code (94 atoms): 435 s on 16 vCPUs (AMD EPYC)."]}